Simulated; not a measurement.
{"formula": "AgAlO2", "space_group": "P6_3/mmc", "property": "point defect", "of": {"defect": "Si on Al's site"}, "method": {"name": "r²SCAN supercell at one k-point, searched from several starting structures in PBEsol, relaxed in VASP, given its energies by single points in our DFT code, corrected for its size, and set against HSE06's band edges", "program": "VASP 6.6.1 for the supercells' structures, with our DFT code for their energies, our DFT code for the band edges and the permittivity, and pydefect 0.10.1 for the correction", "known_error": "Twenty donors' levels were 0.15 eV from measured ones on average, but the seven deeper than 0.1 eV were 0.4 off and the worst 1.4; formation energies were 0.5 eV off for Schottky and Frenkel pairs, nearly all in halides, and a like calculation of neutral oxygen vacancies was 0.8 eV off. All those tests but the oxygen vacancies' had VASP's energies for the supercells, and not our DFT code's. The cells weren't relaxed again in our DFT code, which would usually change the energies only slightly."}, "notes": ["Charges from +1 to −1 were calculated, in a supercell of 96 atoms whose images lie 10.0 Å apart. There, at one mean-value k-point, away from Γ, VASP relaxed seven defect structures with PBEsol, and then, with r²SCAN, the best at each charge that the defect held. A relaxation stops, often at its first step in the second functional, once it is predicted to gain under 4 meV more in the first or 8 meV in the second, and that gain is counted. One that runs out of steps may have up to 50 meV left. The size correction (after Kumagai and Oba) uses a static permittivity of 8.1 to 11.0 by axis.", "The remaining notes are on the crystal's structure and ground state.", "r²SCAN puts Cu's and Ag's filled d levels too high, so such a compound's gap is typically 0.8 to 1.5 eV too narrow, and can close."], "caution": "Some of these results are doubtful; see the notes after them.", "values": {"host_band_gap_eV": 2.84, "stable_charges": [1, 0], "further_charges_may_be_stable": true, "transition_levels": [{"charges": "+1/0", "above_valence_band_eV": 2.77, "below_conduction_band_eV": 0.07, "kind": "shallow donor"}], "formation_energy_with_fermi_level_at_valence_band_top_eV": {"+1": -0.28, "0": 2.49}, "formation_energy_with_fermi_level_in_mid_gap_eV": 1.14, "growth_for_these_energies": {"chemical_potentials_from_elements_at_0_K_eV": {"Si": -7.28, "Al": -6.9}, "in_equilibrium_with": ["elemental Ag", "solid Al₂O₃ from the Materials Project", "solid Al₂SiO₅ from the Materials Project"]}}, "structure": {"cell": {"a": 2.88, "c": 12.26}, "sites": [["Ag", "2c", "1/3", "2/3", 0.25], ["Al", "2a", 0, 0, 0], ["O", "4f", "1/3", "2/3", 0.0779]], "relaxed_in": "r²SCAN", "starting_structure": "a measured one from the Crystallography Open Database"}, "ground_state": {"method": "r²SCAN", "program": "our DFT code", "energy_above_hull_meV_per_atom": 0, "magnetic_order": "none"}, "notes_on_the_results": {"notes": ["Aligned by the mean electrostatic potential, HSE06's valence-band top lies 0.72 eV below r²SCAN's, and its conduction-band bottom 0.23 eV above r²SCAN's, whose gap is 1.90 eV with the supercell's settings. Unless it is said below, a deep level stays put while those edges move, so its depth changes by that edge's shift.", "The formation energies and levels are from single points in our DFT code with r²SCAN, at the same k-point, on the structures that VASP relaxed: the perfect cell's and the defect's at a charge of +1. The elements' energies are our DFT code's too, as the chemical potentials are. The structures, the spins, the orbitals that decide which states count and the band masses are VASP's. So are r²SCAN's own gap and band edges above.", "The level (+1/0) is shallow: no deeper state of its electron was found by a search that began in PBEsol, and a hydrogen-like model with a calculated band mass of 0.52 free-electron masses binds it by roughly 0.072 eV.", "At a charge of +1, it has 6 O at 1.82 Å, where Al had 6 O at 1.92 Å.", "By these energies the crystal can't form from O₂ at 1000 K and 1 bar (−1.10 eV for O), so the growth that needs the least of that gas is taken, whether or not it is the best.", "At a charge of −1 the extra electrons spread widely from each of the search's usual starting structures that settled in PBEsol, whose conduction band lies too low. So three distorted starting structures were relaxed again at a k-point where that band lies 0.59 eV higher. None gave a settled structure with those electrons localised in the gap. A DX centre isn't ruled out.", "With the Fermi level less than 0.28 eV above the valence-band top its energy is below zero, so it would form until it had pushed the Fermi level back.", "Only the nearest neighbours are listed, so longer bonds may be left out. HSE06 often makes so wide a gap too narrow, by a few tenths of an eV or, in the widest, by over 2 eV, so levels may lie further from one edge or both than is given, and one just inside the true gap may be missed. The edges' error also passes into the formation energies of charged states, and of those with a shallow or localised carrier."]}, "run_times": {"this_property": ["Our DFT code, r²SCAN single point, 3 runs: from 5 s (8 atoms, 128 k-points) to 1.8 min (96 atoms, 1 k-point) on 4 vCPUs, summing to 2.6 min.", "Our DFT code, HSE06 single point with band energies (8 atoms, 128 k-points, bands at 2 k-points): 14 s on 16 vCPUs (AMD EPYC).", "Our DFT code, r²SCAN single point with band energies (8 atoms, 300 k-points, bands at 4 k-points): 5 s on 4 vCPUs (AMD EPYC).", "Our DFT code, r²SCAN DFPT Γ-point phonons, permittivity and Born charges with their ground state (8 atoms, 300 k-points, further k-points of its own for the field's response): 13 s on 16 vCPUs (AMD EPYC).", "pydefect, finite-size charge corrections, 6 runs: 2 to 3 s each on 4 vCPUs (AMD EPYC), summing to 14 s.", "Its runs, timed or not, include those on the perfect crystal, and any on an element, but not those behind its hull of competing phases."]}}